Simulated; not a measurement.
{"formula": "ScAl2", "space_group": "Fd-3m", "property": "relaxed structure and ground state", "method": {"name": "rVV10", "program": "VASP 6.6.1", "in_general": "The crystal is relaxed with density functional theory in VASP, a plane-wave PAW code, using rVV10, a nonlocal van der Waals functional, with spin. DFT starts from a learned potential's guess (PET-MAD or PET-OMat) where that lies near the starting structure, and from the starting structure too where the guess goes far. A few collinear magnetic orders are tried wherever a moment survives, and the relaxation keeps the starting symmetry unless such an order lowers it. All this is at 0 K, for perfectly ordered crystals, without zero-point energy, spin–orbit coupling or a Hubbard U. VASP gives the energies, forces and stresses, and our own optimiser moves the atoms and the cell, with the stress corrected for the finite cutoff."}, "values": {"volume_Å3_per_atom": 18.03, "density_g_per_cm3": 3.04, "formation_energy_eV_per_atom": -0.479, "band_gap_eV": 0.0, "magnetic_order": "none"}, "structure": {"origin_choice": 2, "cell": {"a": 7.563}, "sites": [["Sc", "8a", 0.125, 0.125, 0.125], ["Al", "16d", 0.5, 0.5, 0.5]], "relaxed_in": "rVV10", "starting_structure": "a calculated one from the Materials Project", "before_relaxation": {"space_group": "Fd-3m", "origin_choice": 2, "cell": {"a": 7.555}, "sites": [["Sc", "8a", 0.125, 0.125, 0.125], ["Al", "16d", 0.5, 0.5, 0.5]]}}, "notes_on_the_results": {"notes": ["Relaxed ScAl₂: space group Fd-3m, 6 atoms in the primitive cell, 18.03 Å³ per atom, 3.04 g/cm³", "Neighbours: Sc has 12 Al at 3.14 Å and 4 Sc at 3.28 Å. Al has 6 Al at 2.67 Å and 6 Sc at 3.14 Å [icosahedron].", "Formation energy: −0.479 eV per atom, from hcp Sc (space group P6_3/mmc) and fcc Al (space group Fm-3m).", "Magnetism: no moments. No lower state came from starting with parallel spins.", "Band gap (rVV10): none, so it is a metal. The density of states at the Fermi level, averaged over about 0.1 eV, is 0.63 per eV per atom."]}, "run_times": {"this_calculation": ["VASP, rVV10 single point, 4 runs (6 atoms): from 26 s (6×6×6 k-mesh, spin-polarised, light settings) to 33 s (6×6×6 k-mesh, light settings) on 16 vCPUs, summing to 2.0 min.", "The learned potential PET-OMat, finite-difference Hessian to precondition DFT's relaxation (6 atoms): 10 s on 4 vCPUs (AMD EPYC).", "VASP, rVV10 relaxation (6 atoms, 6×6×6 k-mesh, 3 steps): 53 s on 16 vCPUs (AMD EPYC).", "VASP, rVV10 single point with band energies (6 atoms, 432 k-points, bands at 45 k-points): 33 s on 16 vCPUs (AMD EPYC).", "Together these used 56 vCPU-minutes."]}}